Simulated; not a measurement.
{"formula": "SiC", "space_group": "P6_3mc", "property": "point defect", "of": {"defect": "interstitial H"}, "method": {"name": "HSE06 supercell at one k-point, with the atoms relaxed from where r²SCAN left them after a search in PBEsol, and corrected for its size, with r²SCAN's changes of energy in a larger supercell of 304 atoms", "program": "VASP 6.6.1, with our DFT code for the band gap and the permittivities, and pydefect 0.10.1 for the correction", "known_error": "Hydrogen's levels were 0.09 eV from measured ones on average in eight semiconductors; those tests had no larger supercell and no relaxation in the hybrid."}, "notes": ["Charges from +1 to −1 were calculated, in a supercell of 144 atoms whose images lie 9.2 Å apart. There, at one mean-value k-point, away from Γ, VASP relaxed 27 defect structures with PBEsol, and then, with r²SCAN, the best at each charge that the defect held. A relaxation stops, often at its first step in the second functional, once it is predicted to gain under 4 meV more in the first or 8 meV in the second, and that gain is counted. One that runs out of steps may have up to 50 meV left. The size correction (after Kumagai and Oba) uses a static permittivity of 9.8 to 10.1 by axis.", "Only its likeliest places were calculated, so a lower one may have been missed. Only the nearest neighbours are listed, so longer bonds may be left out.", "The remaining notes are on the crystal's structure and ground state.", "The gap in r²SCAN is typically 20 to 30% too narrow, by our tests."], "caution": "Some of these results are doubtful; see the notes after them.", "values": {"host_band_gap_eV": 2.66, "stable_charges": [1, -1], "transition_levels": [{"charges": "+1/-1", "above_valence_band_eV": 1.79, "below_conduction_band_eV": 0.86}]}, "structure": {"cell": {"a": 3.079, "c": 20.137}, "sites": [["Si", "2a", 0, 0, 0], ["Si", "2b", "1/3", "2/3", 0.1249], ["Si", "2b", "1/3", "2/3", 0.3751], ["Si", "2b", "1/3", "2/3", 0.75], ["C", "2a", 0, 0, 0.0938], ["C", "2b", "1/3", "2/3", 0.2186], ["C", "2b", "1/3", "2/3", 0.4688], ["C", "2b", "1/3", "2/3", 0.844]], "relaxed_in": "r²SCAN", "starting_structure": "a measured one from the Crystallography Open Database"}, "ground_state": {"method": "r²SCAN", "program": "our DFT code", "energy_above_hull_meV_per_atom": 0, "magnetic_order": "none"}, "notes_on_the_results": {"notes": ["VASP then relaxed the perfect cell and three of the defect's structures in HSE06, on the same lattice. The perfect cell's atoms hardly moved. The valence-band top is the perfect cell's highest level, moved by r²SCAN's step from its k-point to the true top, and the gap of 2.7 eV is HSE06's by our DFT code.", "With r²SCAN, VASP also relaxed the states that are stable or nearly so in a larger supercell, of 304 atoms whose images lie 13.4 Å apart, and corrected them likewise. That changed their energies by +0.03 eV at +1, +0.01 eV at 0 and 0.00 eV at −1. HSE06 wasn't run in that cell, and its energies at those charges are given the same changes.", "As the Fermi level rises through the gap, the defect's charge goes from +1 to −1. (+1/−1) lies 1.79 eV above the valence-band top and 0.86 eV below the conduction-band bottom. It takes more than one electron at once (negative U), and there the charge 0 lies 0.68 eV higher.", "Counting from the valence-band top, the study from r²SCAN's energies, in the same gap, has (+1/−1) at 1.79 eV.", "At a charge of +1, it has 1 C at 1.11 Å. At a charge of −1, it has 4 Si at 1.80 to 1.83 Å.", "The defect's own relaxation in HSE06 gained 0.00 eV at +1, 0.00 eV at 0 and 0.00 eV at −1.", "From H₂ gas at 1000 K and 1 bar, whatever else that would form, H⁺ costs 1.28 eV with the Fermi level at the valence-band top.", "HSE06 often makes so wide a gap too narrow, by a few tenths of an eV or, in the widest, by over 2 eV, so levels may lie further from one edge or both than is given, and one just inside the true gap may be missed.", "The remaining notes are on the crystal's structure and ground state.", "One structure of this formula that might lie lower, SiC (a second form in space group R3m, with 98 atoms in its primitive cell), went uncalculated, so the energy above the hull may be too low."]}, "run_times": {"this_property": ["Our DFT code, r²SCAN single point (16 atoms, 128 k-points): 8 s on 4 vCPUs (AMD EPYC).", "Our DFT code, HSE06 single point (16 atoms, 128 k-points): 29 s on 16 vCPUs (AMD EPYC).", "Our DFT code, r²SCAN single point with band energies (16 atoms, 200 k-points, bands at 4 k-points): 8 s on 4 vCPUs (AMD EPYC).", "Our DFT code, r²SCAN DFPT Γ-point phonons, permittivity and Born charges with their ground state (16 atoms, 128 k-points, further k-points of its own for the field's response): 30 s on 16 vCPUs (AMD EPYC).", "pydefect, finite-size charge corrections, 30 runs: 2 to 5 s each on 4 vCPUs, summing to 88 s.", "Its runs, timed or not, include those on the perfect crystal, and the semilocal search for the defect's structures."]}}